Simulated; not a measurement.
{"material": "amorphous Sc₀.₇Ba₀.₃O₀.₈₂N₀.₃₅ on AlGaAs₂", "family": "amorphous insulators on silicon, germanium and other cubic channels", "design": {"channel": "AlGaAs2", "host": "Sc", "guest": "Ba", "share": 0.3, "nitrogen": 0.3}, "what": "one cell of amorphous Sc₀.₇Ba₀.₃O₀.₈₂N₀.₃₅", "formula": "Ba14Sc33N17O38", "method": "Quenched from the melt with the learned potential PET-MAD, which also gave the vibrations, and relaxed with its cell in r²SCAN (our DFT code). The gap with vibrations is from one snapshot, so its difference from the gap at rest is noisy. A gap is at Γ. It passes over one filled level for every 20 anions, and up to as many empty ones that are spread over fewer than ten atoms. Our DFT code is version 0.2.0, and VASP is version 6.6.1, in our patched build r10. PET-MAD gives forces in two ways, as the gradient of its energy and by a quicker direct prediction, which needn't agree with it. This cell was quenched with the gradient, and the glasses in the method's own check against measurements with the direct forces. The optical permittivity is from r²SCAN in VASP.", "check_against_measurements": {"summary": "This method failed its check, against internal photoemission from one group on 12 channels and photoemission from seven groups on silicon. Between channels, a change in the insulator's conduction edge over the channel's valence edge was 0.68 eV off (root mean square), where 0.5 was allowed and predicting no change gives 0.70. A change of insulator was 0.69 eV off for electrons, against 0.64, and 0.87 for holes, against 0.92. Without silica, both were about twice as far off as predicting no change. Against internal photoemission, the conduction edges of insulators other than silica lay 0.5 eV too low on silicon, on average, and 0.5 eV too high on germanium. Barriers for holes were 0.7 eV too high on average, and Al₂O₃'s and HfO₂'s on silicon 0.9 to 2.3 eV too high. Nine of the alloy channels weren't compared, SiGe among them. The channel's gap, which the barrier for electrons subtracts, is unchecked, as are the density, the permittivity and the bonds.", "properties": {}}, "caveats": ["By our own rule, a cell is partly crystallised if its cations' strongest Bragg peak is over half a perfect crystal's. Glassy ones have 0.15 to 0.4 of it, and some lie between.", "The hybrid's gaps of these glasses can miss those of real films by about 2 eV either way. Silica's is 9.9 eV against a measured 8.9 (Afanas'ev and Stesmans, 2000)."], "quench_ps": 13.8, "partly_crystallised": false, "density_g_cm3": 4.153, "optical_permittivity_zz": 4.287, "gap_ev": {"r2scan": 2.821, "hse06": 3.518, "dielectric_dependent_pbe0": 4.127, "dielectric_dependent_pbe0_with_vibrations": 3.933}, "cations": {"Ba": {"anions_around": 5.429, "median_bond_angstrom": 2.748}, "Sc": {"anions_around": 4.939, "median_bond_angstrom": 2.108}}, "largest_force_left_ev_angstrom": 0.036, "structure_from_learned_potential": {"lattice_angstrom": [[11.93, 0.0, 0.0], [0.0, 11.93, 0.0], [0.0, 0.0, 11.93]], "sites_fractional": [["Ba", 0.5143, 0.5698, 0.2924], ["Ba", 0.8352, 0.4866, 0.2686], ["O", 0.1242, 0.7966, 0.1897], ["Sc", 0.4217, 0.2769, 0.8914], ["Sc", 0.9172, 0.2371, 0.7078], ["N", 0.0499, 0.6888, 0.6892], ["O", 0.432, 0.5729, 0.5127], ["Sc", 0.1839, 0.9296, 0.5537], ["O", 0.8724, 0.9884, 0.4062], ["O", 0.9035, 0.6267, 0.1026], ["Ba", 0.3243, 0.2459, 0.2752], ["N", 0.633, 0.5113, 0.6882], ["O", 0.4775, 0.2035, 0.4045], ["Sc", 0.5903, 0.8298, 0.9144], ["Sc", 0.3056, 0.4386, 0.4968], ["Ba", 0.9752, 0.166, 0.3193], ["Sc", 0.2464, 0.5157, 0.9713], ["Sc", 0.1846, 0.1756, 0.5622], ["O", 0.6334, 0.0193, 0.305], ["N", 0.7931, 0.3197, 0.8248], ["Ba", 0.6361, 0.2082, 0.1996], ["O", 0.8172, 0.6543, 0.7374], ["O", 0.4176, 0.3541, 0.5948], ["O", 0.5338, 0.8043, 0.5271], ["N", 0.1881, 0.798, 0.4459], ["Sc", 0.722, 0.3967, 0.989], ["O", 0.0558, 0.1634, 0.9286], ["N", 0.0562, 0.9241, 0.6725], ["Ba", 0.5685, 0.8601, 0.1867], ["O", 0.488, 0.9479, 0.9771], ["Sc", 0.8758, 0.2093, 0.9525], ["Sc", 0.8603, 0.4818, 0.7673], ["N", 0.2261, 0.636, 0.845], ["Sc", 0.726, 0.0697, 0.4354], ["Sc", 0.5811, 0.0959, 0.9412], ["O", 0.3016, 0.8192, 0.6514], ["O", 0.789, 0.5393, 0.928], ["Sc", 0.562, 0.4494, 0.5495], ["N", 0.5815, 0.6679, 0.9708], ["Sc", 0.9559, 0.4865, 0.0124], ["Sc", 0.1631, 0.2566, 0.837], ["O", 0.1134, 0.5142, 0.0686], ["O", 0.9383, 0.8727, 0.878], ["O", 0.6428, 0.4721, 0.1251], ["Sc", 0.0823, 0.6741, 0.5187], ["Sc", 0.6363, 0.8801, 0.6362], ["N", 0.3885, 0.7622, 0.3144], ["N", 0.606, 0.0434, 0.5794], ["O", 0.1897, 0.2994, 0.453], ["Sc", 0.5139, 0.5226, 0.0252], ["Sc", 0.7031, 0.1153, 0.707], ["Sc", 0.3787, 0.737, 0.4825], ["Ba", 0.2002, 0.5816, 0.2517], ["Sc", 0.2415, 0.8563, 0.2885], ["O", 0.287, 0.016, 0.2514], ["N", 0.5475, 0.1874, 0.79], ["Sc", 0.7402, 0.6693, 0.0659], ["O", 0.0092, 0.472, 0.8457], ["N", 0.1611, 0.52, 0.5581], ["Ba", 0.4189, 0.6209, 0.7334], ["O", 0.2946, 0.1583, 0.8439], ["O", 0.5868, 0.764, 0.7581], ["O", 0.3602, 0.535, 0.0918], ["O", 0.0847, 0.0635, 0.487], ["O", 0.7656, 0.2167, 0.36], ["O", 0.6596, 0.9717, 0.8137], ["O", 0.8089, 0.8698, 0.6133], ["Ba", 0.0649, 0.7453, 0.0024], ["Sc", 0.6698, 0.6191, 0.8163], ["Sc", 0.6285, 0.3479, 0.7643], ["Sc", 0.7913, 0.3166, 0.495], ["O", 0.6392, 0.2935, 0.5897], ["N", 0.8364, 0.1584, 0.5771], ["O", 0.4622, 0.1888, 0.0308], ["Sc", 0.7997, 0.9737, 0.9147], ["N", 0.5473, 0.4087, 0.9052], ["N", 0.8783, 0.0876, 0.801], ["O", 0.3392, 0.4457, 0.3365], ["O", 0.9445, 0.3559, 0.4067], ["O", 0.7086, 0.701, 0.2272], ["Sc", 0.9193, 0.7946, 0.7249], ["Ba", 0.7565, 0.6515, 0.5268], ["Ba", 0.284, 0.0311, 0.0327], ["Sc", 0.1232, 0.5457, 0.7396], ["N", 0.0915, 0.264, 0.6767], ["O", 0.1785, 0.9113, 0.8845], ["O", 0.6844, 0.4641, 0.4323], ["O", 0.273, 0.3782, 0.8837], ["N", 0.8701, 0.3485, 0.0678], ["O", 0.8969, 0.4022, 0.6215], ["Ba", 0.3986, 0.9949, 0.7532], ["Ba", 0.4505, 0.9864, 0.4137], ["N", 0.7404, 0.1109, 0.0101], ["O", 0.7338, 0.8349, 0.0073], ["Ba", 0.9161, 0.8063, 0.2822], ["Sc", 0.9314, 0.0068, 0.567], ["Sc", 0.0376, 0.007, 0.827], ["Sc", 0.179, 0.7911, 0.762], ["Sc", 0.4982, 0.2029, 0.5683], ["Sc", 0.051, 0.3853, 0.5333], ["O", 0.9474, 0.6526, 0.4203], ["O", 0.3112, 0.065, 0.5728]]}, "structure_after_r2scan": {"lattice_angstrom": [[11.682, 0.095, -0.044], [0.095, 11.965, 0.263], [-0.044, 0.263, 12.171]], "sites_fractional": [["Ba", 0.5159, 0.5636, 0.286], ["Ba", 0.8333, 0.4849, 0.2659], ["O", 0.1113, 0.8083, 0.1969], ["Sc", 0.4213, 0.2732, 0.8946], ["Sc", 0.9121, 0.235, 0.708], ["N", 0.0531, 0.6953, 0.6823], ["O", 0.4294, 0.5714, 0.5057], ["Sc", 0.1969, 0.9348, 0.5606], ["O", 0.8808, 0.9956, 0.41], ["O", 0.9027, 0.6153, 0.0978], ["Ba", 0.3162, 0.252, 0.2802], ["N", 0.6283, 0.5107, 0.6894], ["O", 0.4786, 0.2034, 0.4004], ["Sc", 0.587, 0.8263, 0.9109], ["Sc", 0.3011, 0.4433, 0.4935], ["Ba", 0.9842, 0.1749, 0.3308], ["Sc", 0.2443, 0.5117, 0.9705], ["Sc", 0.1892, 0.1832, 0.5705], ["O", 0.6417, 0.0161, 0.308], ["N", 0.7952, 0.3185, 0.8287], ["Ba", 0.644, 0.2018, 0.1932], ["O", 0.818, 0.6523, 0.7337], ["O", 0.4106, 0.3497, 0.5873], ["O", 0.5419, 0.8007, 0.5184], ["N", 0.2063, 0.8076, 0.4529], ["Sc", 0.7227, 0.3937, 0.9865], ["O", 0.0573, 0.1567, 0.9311], ["N", 0.064, 0.9281, 0.6774], ["Ba", 0.5717, 0.8637, 0.183], ["O", 0.487, 0.9431, 0.9793], ["Sc", 0.8786, 0.2006, 0.9535], ["Sc", 0.8603, 0.477, 0.7683], ["N", 0.2252, 0.6358, 0.8459], ["Sc", 0.7287, 0.0732, 0.4381], ["Sc", 0.5825, 0.0887, 0.9443], ["O", 0.3045, 0.8306, 0.6661], ["O", 0.7915, 0.5343, 0.923], ["Sc", 0.5588, 0.4477, 0.553], ["N", 0.58, 0.6621, 0.9609], ["Sc", 0.9564, 0.4796, 0.0091], ["Sc", 0.1583, 0.2588, 0.8394], ["O", 0.1129, 0.5096, 0.0691], ["O", 0.941, 0.8651, 0.8736], ["O", 0.6472, 0.4771, 0.1183], ["Sc", 0.0895, 0.6813, 0.517], ["Sc", 0.6366, 0.8768, 0.6299], ["N", 0.3884, 0.7632, 0.3024], ["N", 0.6021, 0.0424, 0.5793], ["O", 0.1843, 0.3064, 0.4585], ["Sc", 0.5112, 0.5195, 0.0194], ["Sc", 0.6963, 0.1109, 0.7058], ["Sc", 0.3866, 0.7362, 0.4657], ["Ba", 0.197, 0.5886, 0.242], ["Sc", 0.2371, 0.8627, 0.2893], ["O", 0.2798, 0.0231, 0.2536], ["N", 0.5475, 0.185, 0.7957], ["Sc", 0.7359, 0.6594, 0.0634], ["O", 0.0142, 0.4673, 0.8449], ["N", 0.1593, 0.5234, 0.5634], ["Ba", 0.4157, 0.6312, 0.7217], ["O", 0.2923, 0.1587, 0.8441], ["O", 0.5849, 0.7675, 0.7549], ["O", 0.3587, 0.5336, 0.0898], ["O", 0.0933, 0.071, 0.4969], ["O", 0.7627, 0.2226, 0.3618], ["O", 0.6575, 0.9705, 0.8167], ["O", 0.8113, 0.8739, 0.6109], ["Ba", 0.0636, 0.7459, 0.0104], ["Sc", 0.6686, 0.6178, 0.8115], ["Sc", 0.6274, 0.344, 0.7669], ["Sc", 0.786, 0.3176, 0.495], ["O", 0.6355, 0.2911, 0.5962], ["N", 0.8345, 0.1579, 0.5777], ["O", 0.4644, 0.1804, 0.0313], ["Sc", 0.8005, 0.9654, 0.9129], ["N", 0.5486, 0.4028, 0.9081], ["N", 0.8769, 0.0859, 0.8024], ["O", 0.3308, 0.4508, 0.3341], ["O", 0.9411, 0.3616, 0.4133], ["O", 0.7051, 0.6951, 0.2215], ["Sc", 0.9181, 0.7932, 0.7236], ["Ba", 0.7618, 0.6458, 0.5263], ["Ba", 0.2799, 0.033, 0.0338], ["Sc", 0.1239, 0.5506, 0.7398], ["N", 0.088, 0.2641, 0.6803], ["O", 0.1799, 0.9089, 0.8911], ["O", 0.6806, 0.4654, 0.4354], ["O", 0.2704, 0.374, 0.8909], ["N", 0.8714, 0.3382, 0.066], ["O", 0.8895, 0.404, 0.6225], ["Ba", 0.4007, 0.9992, 0.7599], ["Ba", 0.4526, 0.9884, 0.409], ["N", 0.7454, 0.0962, 0.0124], ["O", 0.7322, 0.8254, 0.0044], ["Ba", 0.902, 0.819, 0.2825], ["Sc", 0.9374, 0.0104, 0.5687], ["Sc", 0.0396, 0.005, 0.8273], ["Sc", 0.1779, 0.7959, 0.7686], ["Sc", 0.4901, 0.1991, 0.561], ["Sc", 0.0459, 0.391, 0.5398], ["O", 0.9541, 0.6631, 0.4186], ["O", 0.3263, 0.0781, 0.574]]}, "run_times": ["r²SCAN and HSE06 on the channel's crystal in our DFT code (8 atoms): 41 s on 16 vCPUs (AMD EPYC).", "melt and quench of the insulator on the channel with PET-MAD, 10 runs (229 atoms): 680 to 1,162 s each on 16 vCPUs (AMD EPYC, Intel Xeon).", "r²SCAN relaxation of the stack in our DFT code, 10 runs (229 atoms): 217 to 605 s each on 16 vCPUs (AMD EPYC, Intel Xeon).", "melt, quench and vibrations of the glass with PET-MAD, on its energy's gradient, 6 runs (102 atoms): 3,028 to 4,503 s each on 4 vCPUs (AMD EPYC).", "r²SCAN relaxation of the glass in our DFT code, 6 runs (102 atoms): 154 to 413 s each on 16 vCPUs (AMD EPYC).", "levels of the glass in our DFT code, once with HSE06 and twice with dielectric-dependent PBE0, 6 runs (102 atoms): 283 to 352 s each on 16 vCPUs (AMD EPYC)."]}